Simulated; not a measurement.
{"formula": "PbFeGe3O7(OH)2·H2O", "space_group": "P2_1/m", "property": "relaxed structure and formation energy", "method": {"name": "r²SCAN+U (U = 2.5 eV on Fe)", "program": "our DFT code", "known_error": "On oxides and halides with a U in our tests, it missed measured formation enthalpies by 0.03 eV per atom and volumes by 1% on average. Its competing phases and elements may have used any of our builds. Put on one zero, their energies agreed within 0.13 meV per atom in nine of ten, but about one magnetic run in fifty ended in another state."}, "notes": ["The values with spin–orbit coupling rest on a further run, with no atom moved and the spins started along c. All the others leave it out. In our tests on six compounds, our DFT code and VASP differed by 0.01 eV per atom on average in the coupling's effect on the formation energy.", "The hull is built from a list of measured and predicted phases of these elements, in the same method. Most of those were relaxed by a learned potential and then loosely by DFT, which in a few left the potential's cell as it was.", "The energies of the metals with a U, and of O₂, F₂ and Cl₂, each have a shift that is fitted to measured formation enthalpies.", "The formation energy leaves out zero-point energy, which matters with so much hydrogen.", "A label such as Ge1 counts that element's sites, in the structure's order.", "Our list of phases has no other structure of this formula, so none was compared.", "Its gap is called direct or indirect in the zone of the magnetic cell, which is twice as large as the crystal's primitive cell and folds its bands.", "In our tests on oxides, the gap in r²SCAN with a U missed measured ones by 0.5 eV on average, and was about as often too wide as too narrow.", "With spin–orbit coupling a gap in r²SCAN+U is usually too narrow, so it needn't be nearer the real one than the gap without.", "r²SCAN+U can choose the wrong magnetic order, or give one to a crystal that really has none."], "caution": "Some of these results are doubtful; see the notes after them.", "values": {"formation_energy_eV_per_atom": -1.588, "energy_above_hull_meV_per_atom": 0, "band_gap_eV": 2.69, "gap_is_direct": true, "least_direct_gap_eV": 2.69, "density_g_per_cm3": 5.31, "volume_Å3_per_atom": 10.61, "magnetic_order": "antiferromagnetic", "kind_of_order_is_decided_in_this_method": true, "net_moment_μB_per_formula_unit": 0.0, "formation_energy_with_spin_orbit_eV_per_atom": -1.568, "band_gap_with_spin_orbit_eV": 2.48, "dimensions_of_bonding": 3, "is_polar": false, "nearest_neighbours_Å": {"O–H": 0.98, "Ge–O": 1.74, "Fe–O": 2.05, "Pb–O": 2.5}, "neighbours": {"Pb": "6 O at 2.50 to 2.73 Å [PbO₆ octahedron, angles 78 to 109°; 3 more O at 3.16 to 3.22 Å]", "Fe": "6 O (2 at 2.05, 2 at 2.16 and 2 at 2.22 Å) [FeO₆ octahedron, angles 71 to 109°]", "Ge1": "6 O (2 at 1.87, 2 at 1.90 and 2 at 1.92 Å) [GeO₆ octahedron, angles 85 to 95°]", "Ge2": "4 O (1 at 1.74, 1 at 1.75 and 2 at 1.77 Å) [GeO₄ tetrahedron, angles 100 to 116°]", "O1 and O5": "2 Ge at 1.75 to 1.92 Å (118 to 137° apart) and 1 Pb at 2.64 to 2.73 Å", "O2": "2 H at 0.98 Å (111° apart) and 1 Pb at 2.60 Å", "O3": "1 Ge at 1.74 Å, 1 Fe at 2.05 Å (Ge–O–Fe 118°) and 1 Pb at 2.50 Å", "O4": "2 Ge at 1.77 and 1.90 Å (128° apart) and 1 Fe at 2.22 Å", "O6": "1 H at 0.98 Å, 1 Ge at 1.87 Å and 1 Fe at 2.16 Å (Ge–O–Fe 104°)", "H1 and H2": "1 O at 0.98 Å, facing 1 O at 1.83 to 1.85 Å (O–H···O 151 to 152°)"}, "shortest_distances_of_other_pairs_Å": {"Ge–Ge": 3.15, "Fe–Ge": 3.17, "Pb–Ge": 3.75, "Pb–Fe": 3.77}, "lowest_mixture_of_other_formulas": [{"formula": "H2O", "space_group": "Cmc2_1", "share_of_atoms": 0.316, "formation_energy_eV_per_atom": -1.094, "structure_is_from": "the Materials Project"}, {"formula": "PbGeO3", "space_group": "R-3", "share_of_atoms": 0.263, "formation_energy_eV_per_atom": -1.736, "structure_is_from": "the Materials Project"}, {"formula": "GeO2", "space_group": "P4_2/mnm", "share_of_atoms": 0.237, "formation_energy_eV_per_atom": -1.917, "structure_is_from": "the Materials Project"}, {"formula": "Fe2GeO4", "space_group": "Fd-3m", "share_of_atoms": 0.184, "formation_energy_eV_per_atom": -1.718, "structure_is_from": "the Materials Project"}], "energy_above_that_mixture_meV_per_atom": -15}, "structure": {"cell": {"a": 5.414, "b": 13.59, "c": 5.91, "beta": 111.95}, "sites": [["Pb", "2e", 0.3234, 0.25, 0.149], ["Fe", "2a", 0, 0, 0], ["Ge", "2d", 0.5, 0, 0.5], ["Ge", "4f", 0.0023, 0.629, 0.4639], ["O", "2e", 0.0735, 0.25, 0.4739], ["O", "2e", 0.6834, 0.25, 0.9559], ["O", "4f", 0.1387, 0.1129, 0.8514], ["O", "4f", 0.1596, 0.0616, 0.3749], ["O", "4f", 0.3469, 0.6111, 0.5999], ["O", "4f", 0.3965, 0.5565, 0.1893], ["H", "4f", 0.3457, 0.6906, 0.1447], ["H", "4f", 0.4552, 0.0601, 0.867]], "relaxed_in": "r²SCAN+U (U = 2.5 eV on Fe)", "before_relaxation": {"source": "a measured one from the Crystallography Open Database", "space_group": "P2_1/m", "cell": {"a": 5.403, "b": 13.615, "c": 5.828, "beta": 111.76}, "sites": [["Pb", "2e", 0.3233, 0.25, 0.1481], ["Fe", "2a", 0, 0, 0], ["Ge", "2d", 0.5, 0, 0.5], ["Ge", "4f", 0.004, 0.63, 0.4653], ["O", "2e", 0.065, 0.25, 0.4663], ["O", "2e", 0.6784, 0.25, 0.9401], ["O", "4f", 0.1337, 0.1147, 0.8517], ["O", "4f", 0.161, 0.0625, 0.3773], ["O", "4f", 0.3455, 0.6115, 0.5967], ["O", "4f", 0.3964, 0.5524, 0.1857], ["H", "4f", 0.3554, 0.7023, 0.1426], ["H", "4f", 0.4954, 0.0776, 0.8526]]}}, "measured": ["Measured at an unlisted temperature: a = 5.403 Å, b = 13.615 Å, c = 5.828 Å and β = 111.76° (Origlieri et al., American Mineralogist, 2012; COD 9015207). The relaxed volume is 1.3% larger. In the measured cell, the relaxed fractional coordinates put every atom but H within 0.09 Å of its measured place, and every H within 0.36 Å. A measured place of H is often rough, above all where it was found with X-rays, which hardly see H and put it too near the atom that it is bonded to."], "notes_on_the_results": {"notes": ["DFT reaches this structure both by itself and after a learned potential has taken the relaxation's first steps. No distortion of lower symmetry was looked for, except any that an order of spins or orbitals brings, so the crystal may be unstable against one.", "Through its 6 O, Pb shares corners with 2 Fe and 8 Ge. Through its 6 O, Fe shares edges with 2 Ge, and corners with 2 Pb and 4 Ge. Through its 6 O, Ge1 shares edges with 2 Fe, and corners with 2 Pb and 4 Ge (Ge–O–Ge 118 to 128°). Through its 4 O, Ge2 shares corners with 3 Pb, 2 Fe and 3 Ge (Ge–O–Ge 118 to 137°).", "The formation energy is relative to fcc Pb, Fe's fitted energy, diamond Ge, O₂'s fitted energy and H₂ molecules.", "The relaxed crystal is itself among the listed phases, one from the Materials Project, and the Materials Project or the COD lists a sample in its space group.", "Occupations of the d shells' natural orbitals, out of 1 for each spin, with U = 2.5 eV on Fe: Fe, majority 1.00 × 2, 0.99 × 3 and minority 0.98, 0.13, 0.07, 0.03 × 2.", "The electrons with a U may settle in several states, and this is the lowest that a search found in this cell.", "Its band edges weren't searched for again with spin–orbit coupling, so its gap with that may be too wide."]}, "run_times": {"relaxation_and_ground_state": ["The learned potential PET-OMat, first guess at the structure, which DFT may not use (38 atoms): 10 s on 4 vCPUs (AMD EPYC).", "Our DFT code, r²SCAN+U single point, 24 runs (spin-polarised): from 9 s (38 atoms, 24 k-points, light settings) to 77 s (76 atoms, 20 k-points, light settings) on 16 vCPUs (AMD EPYC), summing to 8.9 min.", "Our DFT code, r²SCAN+U single point (38 atoms, 24 k-points, light settings): 20 s on 4 vCPUs (AMD EPYC).", "Our DFT code, r²SCAN+U search for the lowest filling of the orbitals, 2 runs (38 atoms, 10 k-points, spin-polarised, light settings): 3.0 to 3.5 min each on 4 vCPUs (AMD EPYC).", "Our DFT code, r²SCAN+U search for the lowest filling of the orbitals (76 atoms, 4 k-points, spin-polarised, light settings): 44 s on 16 vCPUs (AMD EPYC).", "Our DFT code, r²SCAN+U relaxation, 5 runs (spin-polarised): from 37 s (38 atoms, 20 k-points, 8 steps) to 61 s (76 atoms, 48 k-points, 2 steps) on 16 vCPUs (AMD EPYC), summing to 4.2 min.", "Our DFT code, r²SCAN+U single point with band energies, 3 runs (76 atoms, spin-polarised): from 37 s (8 k-points, bands at 9 k-points) to 81 s (48 k-points, bands at 28 k-points) on 16 vCPUs (AMD EPYC), summing to 3.0 min.", "Our DFT code, r²SCAN+U+SOC single point with band energies (76 atoms, 8 k-points, bands at 9 k-points): 12 min on 32 vCPUs (AMD EPYC).", "Together these used 11 vCPU-hours."]}}